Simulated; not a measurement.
{"formula": "PaHBr2", "space_group": "R3m", "property": "magnetic ordering temperature, exchange couplings and magnons", "method": {"name": "r²SCAN linear response, with a classical Monte Carlo", "program": "The DFT code and UppASD 6.0.2", "known_error": "Our tests had too few crystals with such spins to give its error, but a weak ferromagnet's temperature can be over ten times too high."}, "notes": ["These values belong to the calculated collinear order, which may well not be the real one, and another order would have others.", "The spins are turned slightly, with all the electrons free to relax, and the energy is mapped on E = −Σ J e·e over pairs of unit vectors, so a positive J favours parallel spins.", "The response is on a k-mesh of 1,323 points, with 52 empty bands and a smearing of 0.1 eV.", "The Curie–Weiss temperature is much rougher than an ordering temperature, and can have the wrong sign where couplings compete.", "The remaining notes are on the crystal's structure and ground state.", "Few compounds of Pa have been made, so a missing competing phase is likelier than usual.", "A partly filled 5f shell has several states in r²SCAN, and a calculation can end in one that is up to 0.1 eV per atom above the lowest, with another gap and another ranking of the magnetic orders. In our tests, r²SCAN's volumes for metals with moments on uranium, plutonium or americium ran from 6% too small to 15% too large.", "The ground state's moments on protactinium are the spins alone, without the orbital moments that spin–orbit coupling brings. The real moments on protactinium, and their order, may be quite different, and in many such metals they vanish.", "DFT can miss strong correlation in the 5f bands of protactinium, so the real states at the Fermi level may be quite different.", "Without a U, r²SCAN+rVV10 can turn an insulating oxide or halide with moments into a metal.", "r²SCAN+rVV10 can give a metal moments that are too large, or that the real one lacks, and can choose the wrong order."], "caution": "Some of these results are doubtful; see the notes after them.", "values": {"curie_temperature_K": null}, "structure": {"cell": {"a": 3.852, "c": 21.693}, "sites": [["Pa", "3a", 0, 0, 0], ["H", "3a", 0, 0, 0.3333], ["Br", "3a", 0, 0, 0.5724], ["Br", "3a", 0, 0, 0.7609]], "relaxed_in": "r²SCAN+rVV10", "starting_structure": "a calculated one from the Alexandria database"}, "ground_state": {"method": "r²SCAN+rVV10", "program": "dft", "energy_above_hull_meV_per_atom": 0, "magnetic_order": "ferromagnetic", "kind_of_order_is_decided_in_this_method": false}, "notes_on_the_results": {"notes": ["Because of the f moments of Pa, none of the figures below is given as a value.", "An oxide or a halide without a gap is often a false metal, whose couplings can be far from the real crystal's.", "In this calculation it is a metal. Its spins are Pa 1.99 μB, with what they induce around them. Spin–orbit coupling is left out, and the functional describes the f moments of Pa badly, so what follows may be far from the truth.", "The chief couplings in meV, each with the first atom's number of such neighbours: Pa–Pa +48.5 (6 at 3.85 Å), −3.9 (6 at 6.67 Å), +0.06 (6 at 7.57 Å), −0.9 (6 at 7.70 Å).", "All of one atom's couplings add up to: Pa +265 meV. The model fades them out between 7 and 14 Å, and each sum is of the faded ones, though the chief couplings are given whole.", "In the model this order is stable against every small turn, so no spiral, canting or other order lies lower.", "In a classical Monte Carlo (UppASD) it orders at 441 K, against 1020 K in mean field. In one direction its order has next to no stiffness, since its layers or chains are hardly coupled or since couplings cancel, and a lone layer or chain of such spins never quite orders. So the Monte Carlo's figure is only an estimate: the temperature at which the order spreads across the finite sample that was simulated, or across one of its layers. Whether and where the real crystal orders would depend on its anisotropy and on quantum fluctuations, which are left out. The Curie–Weiss temperature is +1020 K.", "Magnons, by UppASD's linear spin-wave theory without anisotropy: their band is 433 meV wide, and the stiffness D of ħω = Dq² is 211 meV Å², the geometric mean of three principal values that run from 15 to 790. That is an exchange stiffness A of 1.8 pJ/m. The higher magnons would be broadened by the electrons' spin flips.", "The remaining notes are on the crystal's structure and ground state.", "The crystal's relaxation began in space group Cm with 4 atoms in the primitive cell, and ended within 0.03 Å of the higher symmetry of space group R3m.", "The magnetic order is undecided, since the lowest states are too close to rank with confidence."]}, "run_times": {"this_property": ["r²SCAN single point (4 atoms, 196 k-points, spin-polarised, light settings): 10 s on 4 vCPUs (Intel Xeon).", "r²SCAN single point with exchange couplings (4 atoms, 1,323 k-points, spin-polarised): 4.8 min on 16 vCPUs (Intel Xeon).", "UppASD, classical Heisenberg Monte Carlo temperature scan with the model's ground state and spin waves (1 spin and 63 couplings per cell, supercells of some thousands of spins): 29 s on 16 vCPUs (AMD EPYC).", "Together these used 85 vCPU-minutes."]}}